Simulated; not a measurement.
{"material": "amorphous Al₀.₉Hf₀.₁O₁.₅₅ on InGaAs₂", "family": "amorphous insulators on silicon, germanium and other cubic channels", "design": {"channel": "InGaAs2", "host": "Al", "guest": "Hf", "share": 0.1, "nitrogen": 0}, "what": "one periodic stack of amorphous Al₀.₉Hf₀.₁O₁.₅₅ and InGaAs₂(001), with two interfaces", "formula": "Al58Ga24Hf6In24As40O111", "method": "A stack is periodic, with two abrupt interfaces on InGaAs₂(001), and has no native oxide, interlayer, hydrogen or fixed charge. Both of the channel's faces end in Ga and In. The insulator has just enough extra anions to take the electrons of the faces' cut bonds. The channel is an unstrained, ordered cell of eight atoms, and not a random alloy. The insulator was melted and quenched between the faces by the learned potential PET-MAD, with every mass set to 25 u, under restraints that keep the channel whole, its back bonds free of anions, the anions apart and the film unpolarised. Then r²SCAN relaxed it for up to about eight steps at one k-point, with the channel's inner planes held, and lined up the two sides by the potentials at their atoms. The insulator's edges are medians over 6 cells of the glass alone, which PET-MAD quenched and r²SCAN relaxed. They are from PBE0 with 1/ε∞ of exact exchange, in one snapshot of PET-MAD's zero-point and 300 K vibrations. The channel's edges are HSE06's at r²SCAN's lattice, with the valence edge raised as spin–orbit coupling raises r²SCAN's. The code is our DFT code, but for the channel's lattice and spin–orbit shift and the glass's ε∞, which are VASP's.", "check_against_measurements": {"summary": "This method failed its check, against internal photoemission from one group on 12 channels and photoemission from seven groups on silicon. Between channels, a change in the insulator's conduction edge over the channel's valence edge was 0.68 eV off (root mean square), where 0.5 was allowed and predicting no change gives 0.70. A change of insulator was 0.69 eV off for electrons, against 0.64, and 0.87 for holes, against 0.92. Without silica, both were about twice as far off as predicting no change. Against internal photoemission, the conduction edges of insulators other than silica lay 0.5 eV too low on silicon, on average, and 0.5 eV too high on germanium. Barriers for holes were 0.7 eV too high on average, and Al₂O₃'s and HfO₂'s on silicon 0.9 to 2.3 eV too high. Nine of the alloy channels weren't compared, SiGe among them. The channel's gap, which the barrier for electrons subtracts, is unchecked, as are the density, the permittivity and the bonds.", "properties": {}}, "caveats": ["The potential feels no long-range field, and it sets where the ions near the interface end up, and so the interface's dipole. Melting eight pairs again in r²SCAN moved their mean barriers by up to 0.7 eV, and the standard errors leave that out.", "A stack has a gap if r²SCAN gives it over 0.3 eV at its one k-point. The others are averaged in, and the mean is unsound if they are the majority.", "By our own rule, a cell is partly crystallised if its cations' strongest Bragg peak is over half a perfect crystal's. Glassy ones have 0.15 to 0.4 of it, and some lie between.", "The hybrid's gaps of these glasses can miss those of real films by about 2 eV either way. Silica's is 9.9 eV against a measured 8.9 (Afanas'ev and Stesmans, 2000)."], "against_photoemission": "This very pair wasn't compared. In the check's Al₂O₃ on InGaAs₂, the insulator's conduction edge over the channel's valence edge is 0.27 eV below one group's measured value, and the barrier for holes is 1.33 eV above what follows from that group's gap of the insulator. This design may miss by another amount.", "this_stack": {"electron_barrier_ev": 2.961, "hole_barrier_ev": 3.625, "r2scan_gap_at_one_k_point_ev": 1.484}, "mean_of_all_stacks": {"electron_barrier_ev": 2.952, "hole_barrier_ev": 3.634, "percent_with_a_gap": 100.0}, "partly_crystallised": false, "strongest_bragg_peak_of_the_cations": 0.163, "mean_atom_of_the_channel_faces": {"bonds_to_insulator_anions": 2.312, "bonds_to_insulator_cations": 0.375, "bonds_along_the_face": 0.0, "share_with_under_four_bonds": 0.0}, "largest_force_left_ev_angstrom": 0.058, "quench_ps": 13.8, "structure_from_learned_potential": {"lattice_angstrom": [[11.782, 0.0, 0.0], [0.0, 11.782, 0.0], [0.0, 0.0, 31.355]], "sites_fractional": [["Ga", 0.9872, 0.9908, 0.4571], ["In", 0.3025, 0.2864, 0.4757], ["Ga", 0.9957, 0.4942, 0.4623], ["In", 0.2148, 0.719, 0.4662], ["Ga", 0.5237, 0.0401, 0.4695], ["In", 0.7301, 0.2489, 0.4738], ["Ga", 0.5186, 0.5163, 0.4681], ["In", 0.7668, 0.7503, 0.4716], ["As", 0.1269, 0.3649, 0.4262], ["As", 0.3992, 0.1463, 0.421], ["As", 0.1223, 0.8751, 0.4188], ["As", 0.3859, 0.6301, 0.4241], ["As", 0.6211, 0.3814, 0.4213], ["As", 0.8772, 0.1377, 0.4228], ["As", 0.624, 0.8823, 0.4285], ["As", 0.8938, 0.6355, 0.4188], ["Ga", 0.0048, 0.2518, 0.3763], ["In", 0.262, 0.0113, 0.3765], ["Ga", 0.0034, 0.7545, 0.3724], ["In", 0.251, 0.4992, 0.377], ["Ga", 0.5086, 0.2602, 0.3731], ["In", 0.7504, 0.0004, 0.3765], ["Ga", 0.5032, 0.7588, 0.3784], ["In", 0.7576, 0.5068, 0.3757], ["As", 0.1151, 0.125, 0.3288], ["As", 0.385, 0.375, 0.3288], ["As", 0.1151, 0.625, 0.3288], ["As", 0.385, 0.875, 0.3288], ["As", 0.6151, 0.125, 0.3288], ["As", 0.885, 0.375, 0.3288], ["As", 0.6151, 0.625, 0.3288], ["As", 0.885, 0.875, 0.3288], ["Ga", 0.0, 0.0, 0.2818], ["In", 0.25, 0.25, 0.2818], ["Ga", 0.0, 0.5, 0.2818], ["In", 0.25, 0.75, 0.2818], ["Ga", 0.5, 0.0, 0.2818], ["In", 0.75, 0.25, 0.2818], ["Ga", 0.5, 0.5, 0.2818], ["In", 0.75, 0.75, 0.2818], ["As", 0.1151, 0.375, 0.2348], ["As", 0.385, 0.125, 0.2348], ["As", 0.1151, 0.875, 0.2348], ["As", 0.385, 0.625, 0.2348], ["As", 0.6151, 0.375, 0.2348], ["As", 0.885, 0.125, 0.2348], ["As", 0.6151, 0.875, 0.2348], ["As", 0.885, 0.625, 0.2348], ["Ga", 0.0, 0.25, 0.1879], ["In", 0.25, 0.0, 0.1879], ["Ga", 0.0, 0.75, 0.1879], ["In", 0.25, 0.5, 0.1879], ["Ga", 0.5, 0.25, 0.1879], ["In", 0.75, 0.0, 0.1879], ["Ga", 0.5, 0.75, 0.1879], ["In", 0.75, 0.5, 0.1879], ["As", 0.1151, 0.125, 0.1409], ["As", 0.385, 0.375, 0.1409], ["As", 0.1151, 0.625, 0.1409], ["As", 0.385, 0.875, 0.1409], ["As", 0.6151, 0.125, 0.1409], ["As", 0.885, 0.375, 0.1409], ["As", 0.6151, 0.625, 0.1409], ["As", 0.885, 0.875, 0.1409], ["Ga", 0.0008, 0.0007, 0.0976], ["In", 0.2528, 0.2527, 0.0916], ["Ga", 0.997, 0.5064, 0.0961], ["In", 0.2532, 0.7485, 0.0942], ["Ga", 0.4946, 0.0039, 0.094], ["In", 0.7423, 0.2564, 0.0941], ["Ga", 0.5025, 0.4987, 0.0911], ["In", 0.7444, 0.7498, 0.0935], ["As", 0.1298, 0.4074, 0.0521], ["As", 0.3825, 0.1204, 0.0433], ["As", 0.1265, 0.8905, 0.0524], ["As", 0.3771, 0.6224, 0.0412], ["As", 0.6214, 0.3798, 0.039], ["As", 0.8831, 0.1239, 0.0542], ["As", 0.6029, 0.8741, 0.0477], ["As", 0.8832, 0.6277, 0.0466], ["Ga", 0.0073, 0.2626, 0.0218], ["In", 0.2194, 0.0209, 0.992], ["Ga", 0.0067, 0.7662, 0.0112], ["In", 0.2264, 0.5399, 0.9863], ["Ga", 0.5287, 0.2193, 0.0004], ["In", 0.7671, 0.9825, 0.0088], ["Ga", 0.4606, 0.7748, 0.0004], ["In", 0.7973, 0.4704, 0.9963], ["Al", 0.1797, 0.0942, 0.8072], ["O", 0.2395, 0.0371, 0.6493], ["O", 0.578, 0.3132, 0.8505], ["Al", 0.4858, 0.6969, 0.5954], ["O", 0.233, 0.727, 0.7102], ["O", 0.105, 0.6894, 0.9715], ["O", 0.1015, 0.9578, 0.8069], ["O", 0.5491, 0.506, 0.7918], ["O", 0.3143, 0.8608, 0.8825], ["O", 0.724, 0.8966, 0.7432], ["O", 0.0225, 0.8445, 0.6624], ["O", 0.0801, 0.6005, 0.7862], ["Al", 0.0338, 0.5107, 0.8323], ["O", 0.8632, 0.4334, 0.4832], ["O", 0.276, 0.7572, 0.7949], ["O", 0.6511, 0.7196, 0.7851], ["O", 0.2668, 0.1603, 0.522], ["O", 0.7001, 0.9173, 0.9499], ["Al", 0.5481, 0.6038, 0.6807], ["O", 0.5562, 0.2805, 0.7439], ["Al", 0.4181, 0.4505, 0.5562], ["Al", 0.9291, 0.6927, 0.5645], ["O", 0.6387, 0.1147, 0.9858], ["O", 0.5148, 0.2005, 0.6611], ["O", 0.5837, 0.1589, 0.5078], ["O", 0.5639, 0.9604, 0.6416], ["Al", 0.5819, 0.168, 0.8517], ["O", 0.7441, 0.6957, 0.9147], ["O", 0.828, 0.6204, 0.753], ["Al", 0.8642, 0.1066, 0.795], ["Al", 0.8817, 0.326, 0.8183], ["Al", 0.5551, 0.1884, 0.5644], ["O", 0.4131, 0.8086, 0.5752], ["O", 0.471, 0.0115, 0.9318], ["Al", 0.2693, 0.823, 0.5702], ["Al", 0.6077, 0.7397, 0.9003], ["O", 0.9502, 0.2311, 0.78], ["O", 0.8635, 0.0381, 0.5703], ["Al", 0.0439, 0.9398, 0.7551], ["Al", 0.4023, 0.5948, 0.8912], ["O", 0.5101, 0.4467, 0.6801], ["Al", 0.404, 0.3747, 0.9263], ["Al", 0.9331, 0.9516, 0.536], ["O", 0.4749, 0.2472, 0.9428], ["Al", 0.9718, 0.7363, 0.6977], ["Al", 0.8228, 0.1751, 0.5775], ["Al", 0.2255, 0.869, 0.8308], ["O", 0.1548, 0.9731, 0.7202], ["O", 0.4964, 0.3295, 0.5847], ["O", 0.8309, 0.1923, 0.8411], ["O", 0.1655, 0.169, 0.7582], ["O", 0.3004, 0.0003, 0.8118], ["O", 0.733, 0.5421, 0.8467], ["Hf", 0.2104, 0.8704, 0.6698], ["Al", 0.0503, 0.256, 0.7397], ["O", 0.0351, 0.7919, 0.7466], ["O", 0.6903, 0.3442, 0.6362], ["Al", 0.9731, 0.7496, 0.8579], ["O", 0.9278, 0.4612, 0.7974], ["O", 0.7416, 0.358, 0.7954], ["Al", 0.1071, 0.3077, 0.8692], ["O", 0.8197, 0.9813, 0.8206], ["O", 0.0965, 0.1657, 0.5903], ["O", 0.2368, 0.9694, 0.5587], ["O", 0.4285, 0.4092, 0.5007], ["O", 0.5844, 0.0511, 0.813], ["O", 0.5353, 0.0223, 0.7204], ["O", 0.4392, 0.0997, 0.5824], ["O", 0.0963, 0.3928, 0.6378], ["O", 0.8698, 0.002, 0.9085], ["O", 0.121, 0.7814, 0.8617], ["Al", 0.1714, 0.5842, 0.5433], ["Al", 0.618, 0.0383, 0.939], ["O", 0.6768, 0.1364, 0.5936], ["O", 0.9173, 0.8838, 0.9862], ["O", 0.9619, 0.3661, 0.8659], ["Al", 0.7743, 0.6393, 0.805], ["O", 0.8603, 0.2249, 0.9297], ["O", 0.5113, 0.6793, 0.8647], ["O", 0.5101, 0.5663, 0.5665], ["O", 0.1121, 0.5751, 0.4901], ["O", 0.3312, 0.3386, 0.8794], ["O", 0.9351, 0.8094, 0.907], ["O", 0.9377, 0.3662, 0.9868], ["Al", 0.6664, 0.6138, 0.5494], ["O", 0.6252, 0.6093, 0.4938], ["Al", 0.7299, 0.7449, 0.7323], ["O", 0.8703, 0.7041, 0.6148], ["Al", 0.7883, 0.861, 0.908], ["O", 0.0907, 0.3217, 0.9247], ["O", 0.6814, 0.5874, 0.6551], ["Al", 0.3049, 0.4208, 0.8336], ["Al", 0.5414, 0.338, 0.6411], ["O", 0.425, 0.9672, 0.502], ["O", 0.0488, 0.4029, 0.7297], ["O", 0.8496, 0.7533, 0.8268], ["O", 0.7846, 0.2689, 0.5366], ["O", 0.0275, 0.5965, 0.7006], ["O", 0.4334, 0.6523, 0.6481], ["Al", 0.8158, 0.1348, 0.8921], ["Al", 0.1611, 0.7086, 0.7612], ["O", 0.3205, 0.8509, 0.9702], ["O", 0.9634, 0.6012, 0.8701], ["O", 0.2769, 0.4935, 0.5605], ["Hf", 0.4577, 0.4312, 0.7462], ["Al", 0.9678, 0.5316, 0.7499], ["O", 0.4771, 0.4992, 0.9212], ["O", 0.0819, 0.1994, 0.686], ["Hf", 0.1859, 0.7759, 0.9239], ["Al", 0.1167, 0.4709, 0.6865], ["Al", 0.7822, 0.0266, 0.7239], ["Al", 0.3974, 0.1405, 0.9139], ["Al", 0.0032, 0.4691, 0.6033], ["Al", 0.8454, 0.4076, 0.5375], ["O", 0.8355, 0.4729, 0.93], ["O", 0.2602, 0.4993, 0.6924], ["O", 0.7454, 0.4924, 0.5689], ["Al", 0.4946, 0.1629, 0.717], ["O", 0.6031, 0.7547, 0.6954], ["Al", 0.6406, 0.4281, 0.8272], ["Al", 0.6967, 0.0162, 0.6288], ["Hf", 0.4088, 0.0555, 0.6469], ["O", 0.9233, 0.0229, 0.7459], ["O", 0.3857, 0.894, 0.6775], ["O", 0.9772, 0.8387, 0.5682], ["O", 0.3378, 0.3791, 0.7813], ["O", 0.7992, 0.3135, 0.7103], ["Al", 0.7359, 0.7334, 0.6389], ["O", 0.6649, 0.1107, 0.8937], ["O", 0.8931, 0.2299, 0.6243], ["Al", 0.4443, 0.9989, 0.8231], ["Al", 0.1464, 0.0932, 0.5481], ["O", 0.0447, 0.5977, 0.5748], ["Al", 0.7551, 0.4794, 0.627], ["O", 0.6379, 0.7198, 0.5926], ["O", 0.7778, 0.8915, 0.6294], ["O", 0.665, 0.8588, 0.8726], ["O", 0.1219, 0.1803, 0.9955], ["O", 0.2895, 0.3772, 0.9649], ["O", 0.5067, 0.7734, 0.9401], ["Al", 0.7113, 0.2759, 0.7511], ["Al", 0.9337, 0.3486, 0.9283], ["O", 0.121, 0.9333, 0.9412], ["Al", 0.8207, 0.5788, 0.8927], ["O", 0.9756, 0.3869, 0.5597], ["Hf", 0.6815, 0.903, 0.8095], ["Hf", 0.4581, 0.6867, 0.8022], ["O", 0.8253, 0.7519, 0.6894], ["O", 0.4392, 0.1166, 0.8614], ["Al", 0.4068, 0.8804, 0.9256], ["Al", 0.3571, 0.0431, 0.5399], ["O", 0.7577, 0.0931, 0.6733], ["Al", 0.2017, 0.1107, 0.7043], ["O", 0.357, 0.5635, 0.8376], ["O", 0.8102, 0.6822, 0.5308], ["O", 0.2841, 0.6346, 0.9232], ["O", 0.4866, 0.8563, 0.8088], ["Al", 0.5322, 0.8932, 0.6918], ["Al", 0.7853, 0.2465, 0.6629], ["Al", 0.975, 0.9325, 0.9376], ["O", 0.2099, 0.7831, 0.6182], ["O", 0.0438, 0.0349, 0.5124], ["O", 0.1406, 0.1802, 0.8479], ["O", 0.2192, 0.726, 0.5319], ["O", 0.8812, 0.8996, 0.4871], ["Al", 0.3289, 0.627, 0.6895], ["O", 0.8939, 0.4806, 0.6387], ["O", 0.2666, 0.1368, 0.9379], ["Al", 0.1946, 0.2597, 0.9566], ["O", 0.4442, 0.6112, 0.7309], ["Al", 0.048, 0.2438, 0.6322], ["Al", 0.9211, 0.8488, 0.6217], ["O", 0.7421, 0.1328, 0.7603], ["O", 0.3494, 0.1469, 0.7044], ["O", 0.1564, 0.4296, 0.8408]]}, "structure_after_r2scan": {"lattice_angstrom": [[11.782, 0.0, 0.0], [0.0, 11.782, 0.0], [0.0, 0.0, 31.355]], "sites_fractional": [["Ga", 0.9794, 0.9816, 0.4572], ["In", 0.2934, 0.2767, 0.4756], ["Ga", 0.9902, 0.487, 0.4616], ["In", 0.2098, 0.7095, 0.4666], ["Ga", 0.5146, 0.028, 0.4682], ["In", 0.719, 0.2337, 0.4731], ["Ga", 0.5104, 0.5071, 0.468], ["In", 0.7594, 0.7395, 0.4715], ["As", 0.1224, 0.3581, 0.4256], ["As", 0.3946, 0.1416, 0.4205], ["As", 0.1189, 0.869, 0.4199], ["As", 0.3822, 0.6265, 0.4242], ["As", 0.6172, 0.375, 0.4218], ["As", 0.8742, 0.1324, 0.4231], ["As", 0.6194, 0.8747, 0.4282], ["As", 0.8909, 0.631, 0.4187], ["Ga", 0.001, 0.2484, 0.3757], ["In", 0.2572, 0.0065, 0.3771], ["Ga", 0.0007, 0.7517, 0.3725], ["In", 0.2479, 0.4953, 0.3773], ["Ga", 0.5052, 0.2568, 0.373], ["In", 0.747, 0.996, 0.3766], ["Ga", 0.5002, 0.7546, 0.3778], ["In", 0.7536, 0.5021, 0.3761], ["As", 0.1151, 0.125, 0.3288], ["As", 0.385, 0.375, 0.3288], ["As", 0.1151, 0.625, 0.3288], ["As", 0.385, 0.875, 0.3288], ["As", 0.6151, 0.125, 0.3288], ["As", 0.885, 0.375, 0.3288], ["As", 0.6151, 0.625, 0.3288], ["As", 0.885, 0.875, 0.3288], ["Ga", 0.0, 0.0, 0.2818], ["In", 0.25, 0.25, 0.2818], ["Ga", 0.0, 0.5, 0.2818], ["In", 0.25, 0.75, 0.2818], ["Ga", 0.5, 0.0, 0.2818], ["In", 0.75, 0.25, 0.2818], ["Ga", 0.5, 0.5, 0.2818], ["In", 0.75, 0.75, 0.2818], ["As", 0.1151, 0.375, 0.2348], ["As", 0.385, 0.125, 0.2348], ["As", 0.1151, 0.875, 0.2348], ["As", 0.385, 0.625, 0.2348], ["As", 0.6151, 0.375, 0.2348], ["As", 0.885, 0.125, 0.2348], ["As", 0.6151, 0.875, 0.2348], ["As", 0.885, 0.625, 0.2348], ["Ga", 0.0, 0.25, 0.1879], ["In", 0.25, 0.0, 0.1879], ["Ga", 0.0, 0.75, 0.1879], ["In", 0.25, 0.5, 0.1879], ["Ga", 0.5, 0.25, 0.1879], ["In", 0.75, 0.0, 0.1879], ["Ga", 0.5, 0.75, 0.1879], ["In", 0.75, 0.5, 0.1879], ["As", 0.1151, 0.125, 0.1409], ["As", 0.385, 0.375, 0.1409], ["As", 0.1151, 0.625, 0.1409], ["As", 0.385, 0.875, 0.1409], ["As", 0.6151, 0.125, 0.1409], ["As", 0.885, 0.375, 0.1409], ["As", 0.6151, 0.625, 0.1409], ["As", 0.885, 0.875, 0.1409], ["Ga", 0.0013, 0.9995, 0.0973], ["In", 0.255, 0.2498, 0.0914], ["Ga", 0.9974, 0.5053, 0.0956], ["In", 0.255, 0.7463, 0.0938], ["Ga", 0.4948, 0.002, 0.0934], ["In", 0.7425, 0.2551, 0.0936], ["Ga", 0.5023, 0.497, 0.0907], ["In", 0.7447, 0.7479, 0.0932], ["As", 0.1278, 0.4014, 0.0517], ["As", 0.3775, 0.1126, 0.0429], ["As", 0.1239, 0.8851, 0.0524], ["As", 0.3732, 0.6142, 0.041], ["As", 0.6169, 0.3735, 0.0383], ["As", 0.88, 0.1181, 0.0539], ["As", 0.5975, 0.8665, 0.0475], ["As", 0.8795, 0.6211, 0.0461], ["Ga", 0.005, 0.255, 0.0217], ["In", 0.2129, 0.0113, 0.9908], ["Ga", 0.0027, 0.7599, 0.0116], ["In", 0.2219, 0.5291, 0.9857], ["Ga", 0.5246, 0.2094, 0.0], ["In", 0.7623, 0.9747, 0.0091], ["Ga", 0.4533, 0.7667, 0.9993], ["In", 0.7933, 0.4613, 0.9959], ["Al", 0.1694, 0.0772, 0.8064], ["O", 0.2276, 0.0204, 0.6485], ["O", 0.5718, 0.2953, 0.8505], ["Al", 0.4762, 0.6822, 0.5949], ["O", 0.2227, 0.7108, 0.7098], ["O", 0.1002, 0.6812, 0.9728], ["O", 0.0914, 0.9415, 0.8057], ["O", 0.5358, 0.4875, 0.7909], ["O", 0.3052, 0.8464, 0.8821], ["O", 0.714, 0.8798, 0.7427], ["O", 0.0108, 0.8274, 0.6623], ["O", 0.071, 0.5835, 0.7861], ["Al", 0.0253, 0.4955, 0.8317], ["O", 0.8605, 0.4269, 0.4839], ["O", 0.264, 0.7407, 0.7947], ["O", 0.6422, 0.7013, 0.7842], ["O", 0.2571, 0.1472, 0.5209], ["O", 0.6944, 0.905, 0.9506], ["Al", 0.5376, 0.5868, 0.6797], ["O", 0.5426, 0.2631, 0.743], ["Al", 0.4093, 0.4366, 0.5555], ["Al", 0.9208, 0.6785, 0.5641], ["O", 0.6325, 0.103, 0.986], ["O", 0.5015, 0.1849, 0.6598], ["O", 0.5742, 0.1454, 0.5075], ["O", 0.5527, 0.9453, 0.6405], ["Al", 0.5764, 0.1502, 0.8508], ["O", 0.7328, 0.6763, 0.9146], ["O", 0.8207, 0.6034, 0.753], ["Al", 0.852, 0.0901, 0.794], ["Al", 0.8688, 0.3094, 0.8175], ["Al", 0.5445, 0.1736, 0.5636], ["O", 0.4047, 0.7966, 0.5762], ["O", 0.4633, 0.9997, 0.9321], ["Al", 0.2609, 0.8101, 0.5705], ["Al", 0.5974, 0.7209, 0.8996], ["O", 0.9391, 0.214, 0.7798], ["O", 0.8512, 0.0223, 0.5703], ["Al", 0.0314, 0.923, 0.7542], ["Al", 0.391, 0.5797, 0.8904], ["O", 0.4988, 0.4308, 0.6791], ["Al", 0.3995, 0.3618, 0.9258], ["Al", 0.9239, 0.9382, 0.5359], ["O", 0.4696, 0.2346, 0.9425], ["Al", 0.9603, 0.7184, 0.6973], ["Al", 0.8118, 0.1604, 0.5766], ["Al", 0.2146, 0.8535, 0.8303], ["O", 0.1423, 0.9568, 0.7194], ["O", 0.4855, 0.3145, 0.5838], ["O", 0.8157, 0.1757, 0.8403], ["O", 0.1542, 0.1519, 0.7576], ["O", 0.2907, 0.9843, 0.8117], ["O", 0.7219, 0.5245, 0.8458], ["Hf", 0.1993, 0.8544, 0.6693], ["Al", 0.0389, 0.2385, 0.7393], ["O", 0.0238, 0.7749, 0.7461], ["O", 0.6791, 0.3287, 0.6351], ["Al", 0.9623, 0.7324, 0.8594], ["O", 0.9189, 0.444, 0.7977], ["O", 0.7303, 0.3427, 0.7937], ["Al", 0.091, 0.2886, 0.8683], ["O", 0.81, 0.9641, 0.8195], ["O", 0.0893, 0.1514, 0.5907], ["O", 0.2282, 0.9558, 0.5579], ["O", 0.4203, 0.3986, 0.5], ["O", 0.5772, 0.0323, 0.8127], ["O", 0.5248, 0.0054, 0.7196], ["O", 0.4291, 0.0839, 0.5806], ["O", 0.0858, 0.3776, 0.6383], ["O", 0.8615, 0.9846, 0.9063], ["O", 0.1097, 0.7682, 0.8623], ["Al", 0.1636, 0.5709, 0.5431], ["Al", 0.6103, 0.0245, 0.9397], ["O", 0.6658, 0.1217, 0.593], ["O", 0.9133, 0.8786, 0.9873], ["O", 0.9473, 0.3454, 0.8659], ["Al", 0.7651, 0.6224, 0.8045], ["O", 0.8546, 0.2044, 0.9304], ["O", 0.4985, 0.6648, 0.864], ["O", 0.5007, 0.5523, 0.5659], ["O", 0.107, 0.5655, 0.4897], ["O", 0.328, 0.323, 0.8791], ["O", 0.9238, 0.7911, 0.9088], ["O", 0.9312, 0.3546, 0.9864], ["Al", 0.6593, 0.6009, 0.5489], ["O", 0.6169, 0.5999, 0.4939], ["Al", 0.7179, 0.7286, 0.7316], ["O", 0.8615, 0.689, 0.6144], ["Al", 0.7777, 0.8454, 0.9081], ["O", 0.0814, 0.3065, 0.9239], ["O", 0.6711, 0.5705, 0.6546], ["Al", 0.2939, 0.4029, 0.8335], ["Al", 0.5302, 0.3224, 0.6402], ["O", 0.4126, 0.9533, 0.4989], ["O", 0.0386, 0.3856, 0.73], ["O", 0.8387, 0.7352, 0.8282], ["O", 0.7762, 0.2555, 0.5357], ["O", 0.0191, 0.58, 0.7009], ["O", 0.4224, 0.6358, 0.6475], ["Al", 0.8069, 0.1183, 0.8916], ["Al", 0.1497, 0.692, 0.7604], ["O", 0.3143, 0.8407, 0.9695], ["O", 0.9538, 0.5831, 0.8704], ["O", 0.2676, 0.4781, 0.5605], ["Hf", 0.4433, 0.4143, 0.7451], ["Al", 0.9573, 0.5145, 0.7499], ["O", 0.469, 0.4882, 0.9212], ["O", 0.0703, 0.1834, 0.6855], ["Hf", 0.1787, 0.7651, 0.9241], ["Al", 0.107, 0.4539, 0.6871], ["Al", 0.7695, 0.0103, 0.723], ["Al", 0.3917, 0.1291, 0.9127], ["Al", 0.9935, 0.4545, 0.6036], ["Al", 0.8389, 0.3936, 0.5369], ["O", 0.8241, 0.4543, 0.9293], ["O", 0.2509, 0.4822, 0.6937], ["O", 0.7376, 0.4784, 0.5684], ["Al", 0.4822, 0.1453, 0.7157], ["O", 0.5914, 0.7388, 0.6946], ["Al", 0.629, 0.411, 0.8259], ["Al", 0.6862, 0.9997, 0.6275], ["Hf", 0.3967, 0.0391, 0.6449], ["O", 0.9112, 0.0063, 0.7448], ["O", 0.3742, 0.8779, 0.6763], ["O", 0.9679, 0.8247, 0.568], ["O", 0.3255, 0.362, 0.7812], ["O", 0.7853, 0.2967, 0.7092], ["Al", 0.7264, 0.7169, 0.6385], ["O", 0.6564, 0.095, 0.894], ["O", 0.8818, 0.213, 0.6239], ["Al", 0.4356, 0.9825, 0.8217], ["Al", 0.1378, 0.0804, 0.5479], ["O", 0.0352, 0.5816, 0.5742], ["Al", 0.7454, 0.4631, 0.6263], ["O", 0.6285, 0.7043, 0.5926], ["O", 0.7669, 0.8749, 0.6297], ["O", 0.6551, 0.8414, 0.8726], ["O", 0.1198, 0.1725, 0.9958], ["O", 0.2834, 0.366, 0.9638], ["O", 0.4998, 0.7619, 0.9398], ["Al", 0.6977, 0.2592, 0.75], ["Al", 0.9235, 0.3311, 0.9281], ["O", 0.1121, 0.9214, 0.9407], ["Al", 0.8091, 0.5602, 0.892], ["O", 0.9655, 0.3678, 0.5614], ["Hf", 0.6729, 0.8839, 0.8091], ["Hf", 0.4446, 0.67, 0.8014], ["O", 0.8138, 0.7328, 0.6891], ["O", 0.4323, 0.0998, 0.8604], ["Al", 0.4, 0.8685, 0.9244], ["Al", 0.347, 0.0291, 0.5375], ["O", 0.7449, 0.077, 0.6724], ["Al", 0.1899, 0.0938, 0.7032], ["O", 0.3442, 0.5468, 0.8374], ["O", 0.8014, 0.6707, 0.5309], ["O", 0.2748, 0.6209, 0.9234], ["O", 0.4765, 0.839, 0.808], ["Al", 0.5203, 0.8771, 0.6904], ["Al", 0.7729, 0.2297, 0.6619], ["Al", 0.966, 0.9186, 0.9368], ["O", 0.1988, 0.7676, 0.6176], ["O", 0.0336, 0.0238, 0.5129], ["O", 0.13, 0.1619, 0.8477], ["O", 0.2129, 0.7123, 0.5324], ["O", 0.8732, 0.889, 0.4865], ["Al", 0.3187, 0.6107, 0.6891], ["O", 0.8837, 0.4652, 0.6388], ["O", 0.2611, 0.1247, 0.9372], ["Al", 0.1891, 0.2487, 0.9551], ["O", 0.4328, 0.5957, 0.7307], ["Al", 0.0362, 0.2293, 0.6317], ["Al", 0.9103, 0.834, 0.6213], ["O", 0.7307, 0.1169, 0.7594], ["O", 0.3371, 0.1292, 0.7034], ["O", 0.1449, 0.4108, 0.8414]]}, "definitions": "The barrier for holes is the channel's valence edge less the insulator's, and that for electrons is the insulator's conduction edge less the channel's. By our own rule, the glass's valence edge passes over one filled level for every 20 anions, which in oxides usually puts it 0.2 to 0.7 eV under the highest, and with nitrogen can put it further. Its conduction edge passes over up to as many empty levels that are spread over fewer than ten atoms.", "run_times": ["r²SCAN and HSE06 on the channel's crystal in our DFT code (8 atoms): 279 s on 16 vCPUs (AMD EPYC).", "melt, quench and vibrations of the glass with PET-MAD, 6 runs (120 atoms): 1,011 to 3,952 s each on 4 vCPUs (AMD EPYC, Intel Xeon).", "r²SCAN relaxation of the glass in our DFT code, 6 runs (120 atoms): 106 to 282 s each on 16 vCPUs (AMD EPYC, Intel Xeon).", "levels of the glass in our DFT code, once with HSE06 and twice with dielectric-dependent PBE0, 6 runs (120 atoms): 231 to 403 s each on 16 vCPUs (AMD EPYC, Intel Xeon).", "melt and quench of the insulator on the channel with PET-MAD, 10 runs (263 atoms): 598 to 1,430 s each on 16 vCPUs (AMD EPYC, Intel Xeon).", "r²SCAN relaxation of the stack in our DFT code, 10 runs (263 atoms): 203 to 567 s each on 16 vCPUs (AMD EPYC, Intel Xeon)."]}